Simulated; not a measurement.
{"formula": "SrAu5Al", "space_group": "I-4m2", "property": "band gap", "method": {"name": "HSE06, without phonons or spin–orbit coupling", "program": "dft", "known_error": "In our tests HSE06 closed several narrow gaps, of up to 0.3 eV, and an optical one of 0.75 eV. A zero can also be false where the real crystal has a lower symmetry."}, "values": {"band_gap_eV": 0.0, "band_gap_with_spin_orbit_eV": null}, "structure": {"cell": {"a": 7.176, "c": 5.327}, "sites": [["Sr", "2a", 0, 0, 0], ["Au", "2c", 0, 0.5, 0.25], ["Au", "8g", 0.3045, 0.3045, 0], ["Al", "2d", 0, 0.5, 0.75]], "relaxed_in": "r²SCAN", "starting_structure": "a guess, made by putting other elements into another crystal's structure, and relaxing or resizing it with learned potentials"}, "ground_state": {"method": "r²SCAN", "program": "dft", "energy_above_hull_meV_per_atom": 12, "band_gap_eV": 0.0, "band_gap_with_spin_orbit_eV": 0.0, "magnetic_order": "none"}, "notes_on_the_results": {"notes": ["HSE06 with spin–orbit coupling wasn't run, since so plain a metal would have no gap with it either."]}, "run_times": {"this_property": ["HSE06 single point with band energies (7 atoms, 5×5×5 k-mesh, bands at 8 k-points): 28 s on 16 vCPUs (AMD EPYC)."]}}